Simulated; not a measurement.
{"material": "amorphous La₀.₆Hf₀.₄O₁.₇ on GaN", "family": "amorphous insulators on GaN and silicon carbide", "design": {"channel": "GaN", "host": "La", "guest": "Hf", "share": 0.4, "nitrogen": 0}, "what": "one cell of amorphous La₀.₆Hf₀.₄O₁.₇", "formula": "Hf15La22O63", "method": "Quenched from the melt with the learned potential PET-MAD, which also gave the vibrations, and relaxed with its cell in r²SCAN (our DFT code). The gap with vibrations is from one snapshot, so its difference from the gap at rest is noisy. A gap is at Γ. It passes over one filled level for every 20 anions, and up to as many empty ones that are spread over fewer than ten atoms. The optical permittivity is from r²SCAN in VASP.", "check_against_measurements": {"summary": "Barriers for holes were compared with 18 photoemission values from three groups, mostly of simple oxides on GaN. A change of insulator within one group's values was 0.63 eV off, against 1.03 eV for predicting no change, but among the metal oxides alone it was hardly better than predicting no change. Barriers for electrons failed the same check (1.6 eV off, no better than no change), and oxynitrides, the interface's own dipole and the other properties are unchecked.", "properties": {"barrier for holes": {"bar": "missed, with an error in a change of 0.63 eV, where 0.5 was allowed and predicting no change gives 1.03", "least_change_taken_as_resolved": "0.65 eV"}}, "failed": {"barrier for electrons": "an error in a change of 1.63 eV, against a bar of 0.50 and 1.60 for predicting no change"}}, "known_limit": "Against 12 measured cases on GaN and SiC, ten of this method's conduction edges were within about 0.8 eV, as often high as low. MgO's was about 3 eV too low, and that of an oxide of Al and Ti 1.5 eV too high. So a change in the barrier for electrons between insulators was no better than predicting none.", "caveats": ["By our own rule, a cell is partly crystallised if its cations' strongest Bragg peak is over half a perfect crystal's. Glassy ones have 0.15 to 0.4 of it, and some lie between.", "The hybrid's gaps of these glasses can miss those of real films by about 2 eV either way. Silica's is 9.9 eV against a measured 8.9 (Afanas'ev and Stesmans, 2000), and MgO's barriers on GaN are 2.3 eV for holes and 0.1 for electrons, against a measured 1.2 and 2.8 (Supardan and colleagues, 2019)."], "quench_ps": 13.8, "partly_crystallised": false, "density_g_cm3": 7.128, "optical_permittivity_zz": 4.096, "gap_ev": {"r2scan": 4.202, "hse06": 5.237, "dielectric_dependent_pbe0": 5.931, "dielectric_dependent_pbe0_with_vibrations": 5.697}, "cations": {"Hf": {"anions_around": 5.867, "median_bond_angstrom": 2.083}, "La": {"anions_around": 7.0, "median_bond_angstrom": 2.484}}, "largest_force_left_ev_angstrom": 0.034, "structure_from_learned_potential": {"lattice_angstrom": [[11.596, 0.0, 0.0], [0.0, 11.596, 0.0], [0.0, 0.0, 11.596]], "sites_fractional": [["O", 0.0337, 0.676, 0.7903], ["Hf", 0.2107, 0.199, 0.0683], ["La", 0.3926, 0.6869, 0.869], ["O", 0.4168, 0.4771, 0.9346], ["Hf", 0.2585, 0.6904, 0.1479], ["O", 0.253, 0.5012, 0.7348], ["O", 0.7655, 0.4621, 0.878], ["Hf", 0.6339, 0.2072, 0.7131], ["O", 0.2995, 0.8145, 0.5276], ["La", 0.2188, 0.2111, 0.4023], ["La", 0.6209, 0.1806, 0.0154], ["O", 0.5689, 0.6099, 0.7928], ["O", 0.5789, 0.3467, 0.8152], ["O", 0.2241, 0.5194, 0.1266], ["O", 0.1956, 0.0552, 0.536], ["La", 0.4025, 0.5118, 0.4973], ["O", 0.2549, 0.0813, 0.2149], ["O", 0.5157, 0.3919, 0.599], ["La", 0.3816, 0.3466, 0.7721], ["O", 0.5985, 0.1587, 0.2176], ["O", 0.248, 0.0603, 0.9495], ["Hf", 0.8804, 0.9978, 0.0409], ["O", 0.1898, 0.3085, 0.2043], ["O", 0.0295, 0.1338, 0.3559], ["O", 0.3236, 0.6931, 0.3187], ["O", 0.7499, 0.1292, 0.8195], ["O", 0.5917, 0.6578, 0.515], ["O", 0.664, 0.7775, 0.2855], ["O", 0.7708, 0.9032, 0.6883], ["La", 0.689, 0.0089, 0.3533], ["La", 0.8175, 0.471, 0.0867], ["La", 0.7166, 0.7773, 0.8655], ["O", 0.8315, 0.6771, 0.468], ["O", 0.5022, 0.4686, 0.3334], ["O", 0.7891, 0.6833, 0.6911], ["O", 0.5143, 0.1295, 0.8302], ["La", 0.1008, 0.8379, 0.9012], ["O", 0.2348, 0.8601, 0.1186], ["La", 0.0723, 0.465, 0.2641], ["O", 0.4187, 0.682, 0.0866], ["O", 0.602, 0.9031, 0.5073], ["O", 0.9344, 0.1212, 0.6329], ["O", 0.6661, 0.6378, 0.0125], ["La", 0.9056, 0.78, 0.2834], ["Hf", 0.4321, 0.1008, 0.2084], ["O", 0.1973, 0.5706, 0.4932], ["La", 0.4704, 0.8036, 0.4123], ["La", 0.405, 0.4216, 0.1462], ["Hf", 0.8724, 0.0222, 0.761], ["O", 0.4885, 0.9512, 0.2784], ["La", 0.1432, 0.151, 0.774], ["La", 0.8907, 0.2967, 0.5104], ["O", 0.9802, 0.4284, 0.9881], ["Hf", 0.4034, 0.0002, 0.8821], ["O", 0.329, 0.0637, 0.726], ["O", 0.089, 0.9457, 0.7153], ["La", 0.6951, 0.5808, 0.3464], ["La", 0.145, 0.5011, 0.9166], ["O", 0.0024, 0.8764, 0.0939], ["O", 0.8678, 0.5954, 0.2267], ["O", 0.5133, 0.8507, 0.8947], ["O", 0.6115, 0.391, 0.0722], ["La", 0.5926, 0.2832, 0.4023], ["Hf", 0.1257, 0.9639, 0.192], ["O", 0.4776, 0.0236, 0.0475], ["O", 0.6212, 0.157, 0.5541], ["Hf", 0.1391, 0.4378, 0.6028], ["O", 0.1016, 0.8854, 0.3415], ["La", 0.5593, 0.831, 0.111], ["Hf", 0.9559, 0.6663, 0.6393], ["O", 0.2975, 0.8567, 0.805], ["Hf", 0.5987, 0.4941, 0.9258], ["Hf", 0.9117, 0.1761, 0.2334], ["Hf", 0.177, 0.728, 0.4206], ["O", 0.8955, 0.8976, 0.887], ["O", 0.7356, 0.4223, 0.4623], ["O", 0.2087, 0.6837, 0.9689], ["O", 0.0495, 0.1097, 0.1137], ["Hf", 0.7291, 0.7964, 0.5517], ["O", 0.4093, 0.2193, 0.338], ["O", 0.7262, 0.9216, 0.0349], ["La", 0.8941, 0.3066, 0.8459], ["O", 0.8297, 0.8996, 0.448], ["O", 0.7939, 0.1869, 0.3655], ["O", 0.1011, 0.671, 0.2715], ["O", 0.9773, 0.1086, 0.8798], ["Hf", 0.2501, 0.9316, 0.6473], ["O", 0.0612, 0.3292, 0.721], ["O", 0.9137, 0.348, 0.2258], ["O", 0.773, 0.3142, 0.68], ["O", 0.8617, 0.9968, 0.2232], ["La", 0.6875, 0.5005, 0.6552], ["O", 0.0488, 0.7704, 0.536], ["O", 0.2818, 0.3423, 0.5662], ["La", 0.0064, 0.9857, 0.4982], ["O", 0.968, 0.5038, 0.6055], ["O", 0.078, 0.3624, 0.4496], ["O", 0.821, 0.1668, 0.0676], ["O", 0.2087, 0.2954, 0.9213], ["O", 0.3871, 0.2318, 0.085]]}, "structure_after_r2scan": {"lattice_angstrom": [[11.837, -0.042, 0.114], [-0.042, 11.757, 0.293], [0.114, 0.293, 11.293]], "sites_fractional": [["O", 0.033, 0.6665, 0.8178], ["Hf", 0.2176, 0.2001, 0.0677], ["La", 0.4006, 0.6888, 0.8712], ["O", 0.4287, 0.4872, 0.9495], ["Hf", 0.2566, 0.6981, 0.1466], ["O", 0.262, 0.4958, 0.7216], ["O", 0.775, 0.4739, 0.9122], ["Hf", 0.628, 0.2352, 0.7044], ["O", 0.2916, 0.7926, 0.5432], ["La", 0.2194, 0.1972, 0.4133], ["La", 0.6234, 0.1629, 0.001], ["O", 0.5798, 0.6056, 0.7864], ["O", 0.5946, 0.339, 0.8732], ["O", 0.2406, 0.5255, 0.1493], ["O", 0.1941, 0.0258, 0.5167], ["La", 0.3965, 0.4983, 0.5256], ["O", 0.2573, 0.0689, 0.2051], ["O", 0.5213, 0.3661, 0.6347], ["La", 0.3953, 0.3388, 0.8222], ["O", 0.5943, 0.1583, 0.2115], ["O", 0.2552, 0.0787, 0.932], ["Hf", 0.883, 0.0177, 0.0281], ["O", 0.2036, 0.3035, 0.2081], ["O", 0.05, 0.1093, 0.3371], ["O", 0.3171, 0.7223, 0.3169], ["O", 0.7442, 0.1346, 0.8076], ["O", 0.5391, 0.6268, 0.5017], ["O", 0.6465, 0.7795, 0.2749], ["O", 0.8379, 0.9139, 0.6417], ["La", 0.7003, 0.9991, 0.3088], ["La", 0.8265, 0.4368, 0.1157], ["La", 0.7051, 0.7848, 0.8488], ["O", 0.7804, 0.655, 0.4632], ["O", 0.4724, 0.446, 0.3491], ["O", 0.7959, 0.6931, 0.6895], ["O", 0.5038, 0.1437, 0.8159], ["La", 0.1025, 0.8351, 0.9121], ["O", 0.2073, 0.8609, 0.1067], ["La", 0.0946, 0.4594, 0.2815], ["O", 0.4122, 0.7061, 0.0797], ["O", 0.6223, 0.8921, 0.504], ["O", 0.9534, 0.137, 0.6253], ["O", 0.646, 0.6742, 0.0004], ["La", 0.914, 0.7628, 0.2578], ["Hf", 0.4293, 0.0964, 0.2058], ["O", 0.1962, 0.5519, 0.4767], ["La", 0.4666, 0.8079, 0.427], ["La", 0.4016, 0.4144, 0.1583], ["Hf", 0.8715, 0.0391, 0.7515], ["O", 0.4887, 0.951, 0.2777], ["La", 0.1479, 0.1591, 0.761], ["La", 0.8746, 0.2981, 0.4958], ["O", 0.9897, 0.4188, 0.0047], ["Hf", 0.4003, 0.005, 0.8664], ["O", 0.3317, 0.051, 0.7035], ["O", 0.0916, 0.946, 0.7224], ["La", 0.6557, 0.5824, 0.3145], ["La", 0.1413, 0.4991, 0.9144], ["O", 0.9937, 0.8872, 0.0833], ["O", 0.8435, 0.595, 0.2155], ["O", 0.5173, 0.8648, 0.8714], ["O", 0.6163, 0.4488, 0.1196], ["La", 0.5874, 0.273, 0.3903], ["Hf", 0.115, 0.9711, 0.1947], ["O", 0.4695, 0.0229, 0.0384], ["O", 0.6481, 0.1702, 0.553], ["Hf", 0.1352, 0.4246, 0.6126], ["O", 0.0937, 0.8698, 0.3399], ["La", 0.5539, 0.8413, 0.1003], ["Hf", 0.9624, 0.6627, 0.6663], ["O", 0.2948, 0.857, 0.8171], ["Hf", 0.6118, 0.5051, 0.9422], ["Hf", 0.9295, 0.1759, 0.2297], ["Hf", 0.1754, 0.7208, 0.4237], ["O", 0.8655, 0.9104, 0.8856], ["O", 0.7176, 0.4181, 0.4336], ["O", 0.2113, 0.6773, 0.9697], ["O", 0.058, 0.1187, 0.0992], ["Hf", 0.7577, 0.8057, 0.5336], ["O", 0.4056, 0.1989, 0.343], ["O", 0.7154, 0.9784, 0.057], ["La", 0.8864, 0.3148, 0.8553], ["O", 0.8472, 0.8807, 0.4063], ["O", 0.8046, 0.1676, 0.3578], ["O", 0.0971, 0.6634, 0.2718], ["O", 0.9692, 0.1091, 0.8769], ["Hf", 0.2446, 0.9206, 0.65], ["O", 0.0573, 0.3427, 0.7543], ["O", 0.9343, 0.3413, 0.2665], ["O", 0.7679, 0.341, 0.6794], ["O", 0.8815, 0.0069, 0.2122], ["La", 0.69, 0.5234, 0.6249], ["O", 0.047, 0.7584, 0.5463], ["O", 0.2464, 0.2927, 0.6091], ["La", 0.0016, 0.9755, 0.4984], ["O", 0.9747, 0.5102, 0.6163], ["O", 0.0751, 0.3475, 0.4651], ["O", 0.8343, 0.197, 0.0652], ["O", 0.2179, 0.3076, 0.9251], ["O", 0.3936, 0.2323, 0.0754]]}, "run_times": ["r²SCAN and HSE06 on the channel's crystal in our DFT code (4 atoms): 11 s on 16 vCPUs (Intel Xeon).", "melt, quench and vibrations of the glass with PET-MAD, 6 runs (100 atoms): 1,805 to 3,463 s each on 4 vCPUs (AMD EPYC).", "r²SCAN relaxation of the glass in our DFT code, 6 runs (100 atoms): 272 to 474 s each on 16 vCPUs (AMD EPYC, Intel Xeon).", "levels of the glass in our DFT code, once with HSE06 and twice with dielectric-dependent PBE0, 6 runs (100 atoms): 453 to 999 s each on 16 vCPUs (AMD EPYC, Intel Xeon).", "melt and quench of the insulator on the channel with PET-MAD, 10 runs (277 atoms): 908 to 1,810 s each on 16 vCPUs (AMD EPYC, Intel Xeon).", "r²SCAN relaxation of the stack in our DFT code, 10 runs (367 atoms): 410 to 1,238 s each on 16 vCPUs (AMD EPYC, Intel Xeon)."]}